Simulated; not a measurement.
{"material": "amorphous Ge₃₀P₁₀S₄₀Se₂₀", "nominal_atomic_percent": {"Ge": 30.0, "P": 10.0, "S": 40.0, "Se": 20.0}, "how_its_cells_were_made": "A learned potential (a NEP) cooled 6 melts of about 100 atoms (starting temperature 1200 K) at 0.7 K/ps, under 0.3 GPa, and another, PET-MAD, annealed them. VASP, in r²SCAN+rVV10 without spin, then relaxed each glass's atoms and volume at 0 K. The melts were cooled under a load, which was chosen to bring six trial glasses near their measured densities. So fast a quench leaves more disorder than a real glass has, and the composition may really crystallise or unmix.", "cells": 6, "density": {"method": "The volume that VASP's r²SCAN+rVV10 gave after the learned potential's quench.", "known_error": "It was about 4% under the measured density in 32 chalcogenide glasses and films.", "g_per_cm3": 3.32}, "thermal_conductivity": {"method": "Calculated by the harmonic theory of Allen and Feldman, in r²SCAN+rVV10 without spin, by our plane-wave PAW DFT code. That relaxed each cell's atoms again at its volume, to 0.003 eV/Å, and found its force constants by perturbation theory, at 300 eV and Γ. They were interpolated to 4×4×4 wavevectors, with the long-ranged forces of the Born charges. Those forces are left out in cell 2, where the filled and empty levels at that k-point, which may be a defect's, lie within 0.5 eV, and the levels there are smeared by 0.05 eV. A mode's diffusivity sums its couplings to the others by the heat flux, and we gave that sum's delta function a Gaussian's standard deviation of 0.56 to 0.58 meV, which is four spacings of the lower half of the modes. The modes have Bose–Einstein statistics, and the structure is frozen at every temperature. Anharmonicity, the long free paths of sound waves, any electrons' heat and a film's interfaces are left out.", "known_error": "It usually reads low, and it failed its check on changes. For about 35 chalcogenide glasses and films at room temperature, it gave a median of about 0.75 of the measured value, and 0.6 to 1.15 for eight in ten. Most bulk selenides read about 0.7, as did Ge₂Sb₂Te₅, the best-measured film, while one laboratory's films and two Te-rich glasses mostly read high. It followed the changes among bulk Ge–Ga–Se glasses, but among like tellurides it did worse than assuming none. Other temperatures are unchecked, and many such glasses soften or crystallise below 600 K.", "numerical_tests": "In tests on about ten chalcogenide cells, another k-point moved the value at 300 K by up to 4%, and the recommended 500 eV by about 1% at most. Leaving out the Born charges' forces lowered it by 2 to 6%. VASP's force constants, with our own sum, gave 7% more in one cell. Twice the atoms moved GeSe₂'s by −1 ± 3%.", "cautions": ["Some of these results are doubtful; see the notes after them."], "at_300_k_w_per_m_k": 0.198, "its_standard_error_over_the_cells": 0.004, "by_cell_at_300_k_w_per_m_k": {"1": 0.206, "2": 0.185, "3": 0.185, "4": 0.204, "5": 0.208, "6": 0.2}, "thermal_diffusivity_at_300_k_mm2_per_s": 0.143, "by_temperature_w_per_m_k": {"100 K": 0.166, "150 K": 0.183, "200 K": 0.191, "250 K": 0.195, "300 K": 0.198, "400 K": 0.201, "500 K": 0.202, "600 K": 0.203}, "notes_on_the_results": {"cautions": ["In cell 2, some interpolated modes away from Γ are imaginary, and are left out."]}}, "minimum_thermal_conductivity": {"method": "Cahill and Pohl's formula, for comparison, with the speeds of sound from Voigt's averages of VASP's r²SCAN+rVV10 elastic constants. For those a learned potential proposed how the ions follow a strain.", "known_error": "It reads high. For about 35 chalcogenides, the value at 300 K was a median 1.3 times the measured one, and 1.1 to 2.1 for eight in ten. Such cells' Young's moduli average about 14% under the measured ones, so the speeds are probably a little low.", "longitudinal_and_transverse_speeds_km_per_s": [2.98, 1.69], "at_300_k_w_per_m_k": 0.39, "at_high_temperature_w_per_m_k": 0.4}, "thermodynamics": {"method": "Our harmonic sums over the same r²SCAN+rVV10 modes of our DFT code, at constant volume.", "known_error": "They weren't checked against measurements. They leave out anharmonicity, expansion, the glass transition and the configurational entropy.", "heat_capacity_j_per_g_k": {"100 K": 0.255, "150 K": 0.329, "200 K": 0.374, "250 K": 0.401, "300 K": 0.418, "400 K": 0.438, "500 K": 0.447, "600 K": 0.453}, "vibrational_entropy_at_300_k_j_per_k_and_mole_of_atoms": 32.7, "zero_point_energy_mev_per_atom": 38.9}, "vibrations": {"method": "Our sums over the same harmonic r²SCAN+rVV10 modes and Allen–Feldman diffusivities of our DFT code, with the cells pooled. A participation ratio is 1 where all atoms share a mode's energy equally.", "known_error": "They weren't checked against measurements. In four cells of various glasses, VASP's wavenumbers agreed within about 5 cm⁻¹ (root mean square). So small a cell describes the lowest band poorly, and overstates a localised mode's participation ratio.", "columns": ["per cent of the modes", "their mean diffusivity in mm²/s", "per cent of the conductivity at 300 K", "their mean participation ratio at Γ", "per cent of the infrared intensity at Γ, by the Born charges of cells 1, 3, 4, 5 and 6"], "by_wavenumber_per_cm": {"0 to 50": [8.7, 0.446, 30.4, 0.39, 0.4], "50 to 100": [18.1, 0.248, 34.6, 0.42, 2.0], "100 to 150": [17.1, 0.147, 19.1, 0.39, 5.0], "150 to 200": [11.0, 0.08, 6.5, 0.28, 6.2], "200 to 250": [7.1, 0.028, 1.4, 0.12, 8.3], "250 to 300": [8.1, 0.034, 1.9, 0.11, 15.2], "300 to 350": [8.5, 0.036, 2.0, 0.11, 21.6], "350 to 400": [11.6, 0.047, 3.3, 0.14, 26.3], "400 to 450": [6.7, 0.023, 0.9, 0.08, 9.6], "450 to 500": [2.2, 0.004, 0.0, 0.03, 3.2], "500 to 550": [0.4, 0.001, 0.0, 0.02, 0.9], "550 to 600": [0.2, 0.003, 0.0, 0.02, 1.2], "650 to 700": [0.1, 0.001, 0.0, 0.02, 0.3]}}, "dielectric_response": {"method": "Perturbation theory in r²SCAN+rVV10 by our DFT code, on one shifted k-point, with the ions' part from the harmonic modes at Γ. One soft mode can dominate that part in a cell, so these are medians over cells 1, 3, 4, 5 and 6.", "known_error": "These weren't checked against measurements, and defect levels in a quenched cell's gap can inflate them. In 99 chalcogenide cells the electronic constant was a median 6% above that of a method in VASP, and the static one 9%. In cells 4 and 5, the program warned that the k-points may be too few for this response.", "electronic_dielectric_constant": 6.27, "static_dielectric_constant": 9.14, "mean_born_charges_e": {"Ge": 2.49, "P": 0.84, "S": -1.45, "Se": -1.23}}, "run_times": ["r²SCAN+rVV10 relaxation, perturbation theory with a field and Allen–Feldman sums in our DFT code, 5 runs (100 atoms): 635 to 696 s each on 16 vCPUs (AMD EPYC).", "r²SCAN+rVV10 relaxation, perturbation theory and Allen–Feldman sums in our DFT code (100 atoms): 530 s on 16 vCPUs (AMD EPYC)."]}